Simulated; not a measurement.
{"formula": "TeO2", "space_group": "P4_12_12", "property": "a dopant's or impurity's charge states, levels and formation energy", "of": {"defect": "Nb on Te's site"}, "series": ["Guests on Te's site in TeO2 (P4_12_12)", "Nb on Te's site in different crystals"], "results": {"r²SCAN": {"method": {"name": "r²SCAN supercell at one k-point, searched from several starting structures in PBEsol, corrected for its size, and set against HSE06's band edges, with the energies of the states that are stable or nearly so from a larger supercell of 96 atoms", "program": "VASP 6.6.1 for the supercells and the alignment of the band edges, and our DFT code for the host's permittivities, gap in HSE06 and competing phases, with our own scripts for the search, the relaxations and the size correction", "known_error": "As it's run here, against 33 measured levels of 4d and 5d metals on a site (21 in Si or Ge), this method was 0.18 eV off on average, or 14% of the gap (35% at worst), and mostly too high, where guessing mid-gap is 26% off. Any that it didn't find in the gap (5) count as at its edge. That passed our mark. As it's run here, 16 levels of single donors were 0.12 eV from measured ones on average, or 39% of their mean depth. It gave no value for 4 more, which may be the harder ones. The tests of the method as it's run here weren't blind: the calculation, and our rules for which values count, were refined after results on those cases had been seen, though nothing was fitted to them. With earlier builds and no larger supercell, a blind test missed our pass mark on 20 donors, whose depths were 0.15 eV from measured ones on average (75% of the mean depth). Formation energies were checked only for 8 interstitial 3d metals in Si, and were 0.43 eV (16%) from measured ones on average, and mostly too low.", "formation_energies": "They are VASP's, all lowered by 0.07 eV, which is our DFT code's difference from it on single points at a charge of +1, each with its own elements. That is because VASP's PAW files here are lighter."}, "values": {"host_band_gap_in_HSE06_eV": 4.17, "stable_charges": [1, -1], "transition_levels": [{"charges": "+1/-1", "above_valence_band_eV": 2.64, "below_conduction_band_eV": 1.52}], "formation_energy_with_fermi_level_at_valence_band_top_eV": {"+1": -0.83, "0": 1.96, "-1": 4.45}, "formation_energy_with_fermi_level_in_mid_gap_eV": 1.25, "growth_for_these_energies": {"favours_the_defect": "most", "chemical_potentials_from_elements_at_0_K_eV": {"Nb": -6.27, "Te": 0.0}, "in_equilibrium_with": ["elemental Te", "solid Nb₂Te₄O₁₃ from the Materials Project"]}, "capture_of_a_carrier": {"charge_before": -1, "captures": "hole", "zero_phonon_line_eV": 2.49, "relaxation_energy_eV": 0.83, "mean_phonon_energy_meV": 47, "huang_rhys_factor": 17.8, "classical_barrier_to_nonradiative_capture_eV": 0.84, "emission_peak_if_radiative_eV": 1.66, "emission_width_at_300_K_eV": 0.55}}, "bader_charges": {"method": "Bader's partition of r²SCAN's density in our DFT code, on VASP's structures and spins, in units of e. They are usually much smaller than formal charges.", "by_the_cell's_charge": {"+1": {"guest": 2.79, "atom_that_it_replaces": 2.48, "nearest_neighbours": [{"element": "O", "count": 4, "mean_charge": -1.16, "in_the_perfect_crystal": -1.24}]}, "−1": {"guest": 2.81, "atom_that_it_replaces": 2.48, "nearest_neighbours": [{"element": "O", "count": 5, "mean_charge": -1.21, "in_the_perfect_crystal": -1.24}]}}}, "second_code": {"method": "Our DFT code repeated the stable states in r²SCAN as single points on VASP's structures and spins, with its own PAW files and its own energies of the elements. It then searched each for a lower electronic state, with the spin free and the atoms held. The structures, the band edges, any change in a larger supercell and any hydrogen-like estimate are taken from the first calculation, so those aren't checked.", "levels_above_valence_band": {"(+1/−1)": {"VASP_eV": 2.64, "dft_eV": 2.66, "difference_as_percent_of_the_gap": 0.4}}, "formation_energy_from_the_elements_in_mid_gap": {"VASP_eV": -4.95, "dft_eV": -5.02, "difference_as_percent": -1.4}, "search_by_charge": {"+1": "It found no state more than 0.05 eV lower.", "−1": "It found no state more than 0.05 eV lower."}}, "g0w0": {"method": "Our DFT code ran G₀W₀ from r²SCAN, without spin–orbit coupling, on the host's own cell, with a k-mesh of 3×3×2, and on the defect's closed shells, with the supercell's 48 sites and one k-point. A closed shell's quasiparticle gives the level with the atoms held, and our own code corrects that for the cell's size, taking its charge as a point. VASP's energy of the relaxation that follows is added where an electron leaves, and subtracted where one arrives. A level that takes several electrons at once is the mean of its steps. These levels weren't converged in the cell's size or checked against measurements, and a d or f level can depend strongly on the functional from which G₀W₀ starts.", "host's_gap_eV": 4.62, "levels": {"(+1/−1)": {"r²SCAN's_level_as_percent_of_HSE06's_gap": 63, "G₀W₀'s_level_above_its_valence_band_eV": 2.79, "as_percent_of_its_gap": 60, "steps": [{"from_charge": 1, "to_charge": 0, "G₀W₀'s_level_with_the_atoms_held_eV": 4.42, "r²SCAN's_relaxation_energy_eV": 1.28, "change_in_a_larger_supercell_eV": -0.04}, {"from_charge": -1, "to_charge": 0, "G₀W₀'s_level_with_the_atoms_held_eV": 1.64, "r²SCAN's_relaxation_energy_eV": 0.83, "change_in_a_larger_supercell_eV": 0.02}]}}}}, "HSE06": {"method": {"name": "HSE06 supercell at one k-point, with the atoms relaxed from where r²SCAN left them after a search in PBEsol, and corrected for its size, with r²SCAN's changes of energy in a larger supercell of 96 atoms", "program": "Our DFT code, after the semilocal runs in VASP 6.6.1, with our own scripts for the search, the relaxations and the size correction", "known_error": "As it's run here, against 33 measured levels of 4d and 5d metals on a site (21 in Si or Ge), this method was 0.12 eV off on average, or 10% of the gap (32% at worst), and mostly too high, where guessing mid-gap is 26% off. Any that it didn't find in the gap (6) count as at its edge. That passed our mark. As it's run here, 19 levels of single donors were 0.10 eV from measured ones on average, or 32% of their mean depth. It gave no value for 1 more, which may be the harder ones. The tests of the method as it's run here weren't blind: the calculation, and our rules for which values count, were refined after results on those cases had been seen, though nothing was fitted to them. With an earlier build of VASP, no larger supercell and the atoms held, a blind test missed our pass mark on 20 donors, whose depths were 0.13 eV from measured ones on average (59% of the mean depth)."}, "values": {"host_band_gap_eV": 4.2, "stable_charges": [1, -1], "transition_levels": [{"charges": "+1/-1", "above_valence_band_eV": 2.58, "below_conduction_band_eV": 1.61}]}}, "DD-RSH-CAM": {"method": {"name": "DD-RSH-CAM supercell at one k-point, with the atoms relaxed from where r²SCAN left them after a search in PBEsol, and corrected for its size, with r²SCAN's changes of energy in a larger supercell of 96 atoms", "program": "Our DFT code, after the semilocal runs in VASP 6.6.1, with our own scripts for the search, the relaxations and the size correction", "known_error": "As it's run here, against 31 measured levels of 4d and 5d metals on a site (21 in Si or Ge), this method was 0.17 eV off on average, or 13% of the gap (32% at worst), and mostly too high, where guessing mid-gap is 25% off. Any that it didn't find in the gap (6) count as at its edge. That passed our mark. It gave no value for 2 more. As it's run here, 20 levels of single donors were 0.15 eV from measured ones on average, or 50% of their mean depth, and mostly too deep. The tests of the method as it's run here weren't blind: the calculation, and our rules for which values count, were refined after results on those cases had been seen, though nothing was fitted to them. With an earlier build of VASP, no larger supercell and the atoms held, a blind test missed our pass mark on 17 donors, whose depths were 0.19 eV from measured ones on average (79% of the mean depth)."}, "values": {"host_band_gap_eV": 4.97, "stable_charges": [1, -1], "transition_levels": [{"charges": "+1/-1", "above_valence_band_eV": 3.01, "below_conduction_band_eV": 1.96}]}}}, "agreement": "The functionals r²SCAN, HSE06 and DD-RSH-CAM agree that this defect can turn positive (a donor level) or negative (an acceptor level), and that it is stable at a charge of +1 and −1. A level counts here however deep it is, and needn't dope the crystal. The one level that can be compared is (+1/−1): r²SCAN, HSE06 and DD-RSH-CAM put it 63%, 61% and 61% of the way up their gaps, and differ by 2% of the gap. These results aren't independent: the hybrids start from r²SCAN's structures and spins, or from each other's, and try no other charge, and r²SCAN takes HSE06's band edges.", "formation_energy_from_the_elements_in_mid_gap": {"about": "The guest comes from its element at 0 K, and any atom that it replaces returns to its own, so no compound limits their chemical potentials. The Fermi level is in the middle of HSE06's gap, and each method has its own lowest charge there. The elements have r²SCAN's structures and magnetic orders in each method, but for weak moments and moves worth under 0.05 eV, and any change that r²SCAN found in a larger supercell is added in each. Unless it's noted otherwise, the r²SCAN and rev-vdW-DF2 values are VASP's, shifted by our DFT code's difference from it on single points in r²SCAN. The HSE06 value comes from the same code and supercells as its levels, with no dispersion forces. The rev-vdW-DF2 value comes from single points in VASP on r²SCAN's structures and spins, at each charge within 0.5 eV of the lowest in r²SCAN. HSE06's and rev-vdW-DF2's formation energies haven't been checked against measurements. HSE06's value rests on elemental Nb, and a hybrid is poorly suited to a metal with partly filled d bands.", "r²SCAN": {"program": "VASP, shifted towards our DFT code", "charge": 1, "energy_eV": -5.02}, "HSE06": {"program": "our DFT code", "charge": 1, "energy_eV": -4.87, "by_charge_with_fermi_level_at_valence_band_top_eV": {"+1": -6.96, "−1": -1.79}}, "rev-vdW-DF2": {"program": "VASP, shifted towards our DFT code", "charge": 1, "energy_eV": -4.71}, "agreement": {"on_the_sign": "they agree", "spread_eV": 0.31, "spread_as_percent_of_the_mean_size": 6}}, "explaining_quantities": {"about": "These are for the first supercell, and the charges that came out stable, except those whose energy is only an estimate. Each functional relaxes from the last one's structure, and stops once it's predicted to gain under 8 meV more (16 in r²SCAN, after its first step), so distances may be a few hundredths of an Å off its own minimum, or still the last one's. One k-point can split bonds that should be equal, by as much as 6% for a soft centre in a narrow gap, and so a splitting of that size doesn't show a real distortion. A guest's move off its site may be false too. Orbitals are Kohn–Sham ones at the supercell's one k-point, which misses the band edges, and count from that functional's own valence-band top with no correction for the cell's charge, so they aren't transition levels. The nearest atoms needn't all be bonded.", "host_band_edges_on_r²SCAN's_structure_with_the_mean_potentials_aligned": {"r²SCAN": {"valence_band_top_eV": 0.0, "conduction_band_bottom_eV": 3.41}, "HSE06": {"valence_band_top_eV": -0.56, "conduction_band_bottom_eV": 3.61}}, "host_static_permittivity_in_r²SCAN_principal_values": [19.5, 19.5, 24.2], "r²SCAN": {"moments_and_shares": "within VASP's atomic spheres", "nearest_atoms_of_the_replaced_atom_Å": {"O": [1.88, 1.88, 2.12, 2.12]}, "by_charge": {"+1": {"nearest_atoms_Å": {"O": [1.79, 1.81, 1.99, 1.99]}, "guest_off_its_site_Å": 0.23, "largest_move_of_a_host_atom_Å": 0.46, "the_cell's_moment_μB": 0, "highest_filled_orbital": {"eV": -0.06, "percent_on_the_guest": 0}, "lowest_empty_orbital": {"eV": 3.26, "percent_on_the_guest": 64}}, "-1": {"nearest_atoms_Å": {"O": [1.81, 1.87, 1.93, 2.04, 2.04]}, "guest_off_its_site_Å": 0.14, "largest_move_of_a_host_atom_Å": 1.49, "the_cell's_moment_μB": 0, "highest_filled_orbital": {"eV": 1.34, "percent_on_the_guest": 1}, "lowest_empty_orbital": {"eV": 3.37, "percent_on_the_guest": 47}}}}, "HSE06": {"moments_and_shares": "Hirshfeld's and Voronoi's, in our DFT code", "nearest_atoms_of_the_replaced_atom_Å": {"O": [1.87, 1.87, 2.11, 2.11]}, "by_charge": {"+1": {"nearest_atoms_Å": {"O": [1.76, 1.79, 1.97, 1.98]}, "guest_off_its_site_Å": 0.24, "largest_move_of_a_host_atom_Å": 0.45, "the_cell's_moment_μB": 0, "highest_filled_orbital": {"eV": -0.06, "percent_on_the_guest": 0}, "lowest_empty_orbital": {"eV": 4.22, "percent_on_the_guest": 36}}, "-1": {"nearest_atoms_Å": {"O": [1.79, 1.86, 1.91, 2.03, 2.03]}, "guest_off_its_site_Å": 0.13, "largest_move_of_a_host_atom_Å": 1.51, "the_cell's_moment_μB": 0, "highest_filled_orbital": {"eV": 1.46, "percent_on_the_guest": 1}, "lowest_empty_orbital": {"eV": 4.25, "percent_on_the_guest": 15}}}}, "DD-RSH-CAM": {"moments_and_shares": "Hirshfeld's and Voronoi's, in our DFT code", "nearest_atoms_of_the_replaced_atom_Å": {"O": [1.85, 1.85, 2.09, 2.09]}, "by_charge": {"+1": {"nearest_atoms_Å": {"O": [1.75, 1.77, 1.95, 1.96]}, "guest_off_its_site_Å": 0.24, "largest_move_of_a_host_atom_Å": 0.46, "the_cell's_moment_μB": 0, "highest_filled_orbital": {"eV": -0.08, "percent_on_the_guest": 0}, "lowest_empty_orbital": {"eV": 5.0, "percent_on_the_guest": 31}}, "-1": {"nearest_atoms_Å": {"O": [1.77, 1.87, 1.89, 2.02, 2.02]}, "guest_off_its_site_Å": 0.14, "largest_move_of_a_host_atom_Å": 1.54, "the_cell's_moment_μB": 0, "highest_filled_orbital": {"eV": 1.46, "percent_on_the_guest": 0}, "lowest_empty_orbital": {"eV": 5.01, "percent_on_the_guest": 18}}}}}, "structure": {"host": {"relaxed_in": "r²SCAN", "relaxed_by": "our DFT code", "cell": {"a": 4.844, "c": 7.703}, "sites": [["Te", "4a", 0.0299, 0.0299, 0], ["O", "8b", 0.1388, 0.2619, 0.1841]], "starting_structure": "a measured one from the Crystallography Open Database"}, "defect_in_r²SCAN": {"supercell_vectors_Å": [[-9.689, 0.0, 0.0], [0.0, -9.689, 0.0], [-4.844, -4.844, 7.703]], "the_16_nearest_atoms_from_the_guest_by_charge_Å": {"+1": [["O", 0.58, 1.14, 1.25], ["O", 1.01, 0.47, -1.43], ["O", 1.25, -1.49, 0.42], ["O", -1.53, 1.09, -0.67], ["O", -1.22, -0.81, 1.94], ["O", -0.85, -1.54, -2.5], ["Te", -0.31, -0.41, 3.58], ["O", -3.36, -1.42, 0.27], ["Te", 1.99, -2.61, 1.76], ["O", -1.43, -3.42, -0.63], ["Te", 2.22, 2.44, 1.8], ["Te", -2.54, 1.89, -2.07], ["Te", 2.36, 2.03, -2.17], ["O", 3.47, 1.52, -0.73], ["O", 1.61, 3.52, 0.38], ["Te", -0.31, -0.41, -3.91]], "-1": [["O", 0.54, 1.13, 1.3], ["O", -1.36, -0.9, 0.92], ["O", 1.09, 0.45, -1.52], ["O", -1.37, 1.35, -0.66], ["O", 1.37, -1.43, 0.49], ["O", -0.83, -1.43, -2.31], ["Te", 2.36, 2.03, -1.95], ["O", 3.38, 1.51, -0.45], ["O", -1.39, -3.42, -0.53], ["Te", 2.13, 2.37, 1.95], ["Te", 2.01, -2.56, 1.87], ["Te", -2.51, 2.01, -1.99], ["Te", -0.33, -0.36, -3.78], ["Te", -0.59, -0.64, 3.78], ["O", 1.58, 3.52, 0.55], ["Te", -2.63, -2.35, 1.73]]}}}, "notes": {"on all the methods": ["Charges from +1 to −1 were calculated, in a supercell of 48 atoms whose images lie 9.7 Å apart. There, at one mean-value k-point, away from Γ, VASP relaxed 42 defect structures with PBEsol, and then, with r²SCAN, the best at each charge that the defect held. A relaxation stops, often at its first step in the second functional, once it is predicted to gain under 4 meV more in the first or 8 meV in the second (16 after its first step), and that gain is counted. One that runs out of steps may have up to 50 meV left. The size correction (after Kumagai and Oba) uses a static permittivity of 19 to 24 by axis. Of the structures in PBEsol, 28 began from random distortions, at charges of +1, 0 and −1. Where PBEsol left other forms near the best there, the lowest few were relaxed in r²SCAN too. Last, three in PBEsol began from the best structure of a nearby charge. That stage found no clearly lower state that is counted. Since the first supercell's size can decide between close structures, two more of them, at charges of +1 and −1, were relaxed in r²SCAN in a larger one too. No clearly lower state came of that.", "Only the nearest neighbours are listed, so longer bonds may be left out.", "Every value leaves out spin–orbit coupling, which in r²SCAN narrows the host's gap by 0.09 eV (3%).", "The host was relaxed with its symmetry kept. On a coarser k-mesh that both codes took, VASP's gap with the supercell's PAW files differs from our DFT code's in HSE06 by +0.014 eV (+0.3%), and in DD-RSH-CAM by −0.061 eV (−1.2%). The conduction-band bottom is set by our DFT code's gap, so depths below it from VASP's cells would change by as much against VASP's own.", "DD-RSH-CAM's share of exact exchange comes from the electronic permittivity in r²SCAN, and wasn't made self-consistent. Fitted to the screening in the random-phase approximation on r²SCAN's bands, its inverse range is 1.34 Å⁻¹.", "The search can still miss a lower structure. In 91 settled defects of a random sample, twelve further random starting structures at each charge that they held lowered the least energy at some Fermi level by over 0.1 eV in 11, in r²SCAN's first supercell. The median of those falls was 0.4 eV (17% of the gap), and the largest 1.9 eV. Counting unstable charges too, 27 of 424 states fell by over 0.1 eV. This record's values include no such further random structures.", "To scale any error here, 0.1 eV is 2.4% of this crystal's gap in HSE06. The tests and other runs of ours that the methods' notes cite mostly used earlier builds of the programs."], "on r²SCAN": ["Aligned by the mean electrostatic potential, HSE06's valence-band top lies 0.56 eV below r²SCAN's, and its conduction-band bottom 0.20 eV above r²SCAN's, whose gap is 3.41 eV with the supercell's settings. Unless it is said below, a deep level stays put while those edges move, so its depth changes by that edge's shift.", "With r²SCAN, VASP also relaxed the states that are stable or nearly so in a larger supercell, of 96 atoms whose images lie 12.4 Å apart, and corrected them likewise. That changed their energies by −0.07 eV at +1, −0.11 eV at 0 and −0.08 eV at −1. The results include those changes, while the structures and the relaxation that follows a capture are the first cell's. Any other charge takes the change of the nearest one that was repeated. Counting from the valence-band top, the first cell alone gave (+1/−1) at 2.65 eV.", "The level (+1/−1) takes more than one electron at once (negative U), and there the charge 0 lies 0.15 eV higher.", "At a charge of +1, it has 4 O at 1.79 to 1.99 Å, where Te had 4 O at 1.88 to 2.13 Å. At a charge of −1, it has 5 O at 1.81 to 2.04 Å, where Te had 4 O at 1.88 to 2.13 Å, and one O atom has moved 1.5 Å towards the defect's site.", "At a charge of −1 the defect can capture a hole from the valence-band top, which frees 2.49 eV. The atoms then move, by 4.8 amu^½ Å in mass-weighted distance, and give 0.83 eV to phonons, so the emission peaks at 1.66 eV. Of that relaxation, 0.17 eV is the correction for the cell's size, mostly for the ions' polarisation beyond it. The motion and its forces are only those within the cell. By the forces that set off that motion, the phonons' mean energy is 47 meV, and so the Huang–Rhys factor is 18. That makes the band 0.46 eV wide at half its height in the cold, and 0.55 eV at 300 K. The two states' parabolas cross 0.84 eV up, which is the classical barrier to capture without light. Any error in HSE06's gap passes into these energies. This capture is at the level (0/−1), 2.49 eV above the valence-band top and 1.68 eV below the conduction-band bottom. That isn't among the levels above, since the state at a charge of 0 misses being stable by 0.15 eV where it comes nearest. In that state, with one unpaired electron and 62% of the atoms' spin on one Te, it has 5 O at 1.80 to 2.04 Å, where Te had 4 O at 1.88 to 2.13 Å, and one O atom has moved 1.3 Å towards the defect's site. Stiff modes rule the phonons' mean energy, so the Huang–Rhys factor is a lower bound. This isn't the light of a transition within Nb's own d or f shells, which wasn't calculated. The hole is taken from its band's edge, though by this method it first traps itself in this crystal, by 0.35 eV, which would lower the zero-phonon line by as much. In our tests of an earlier version of this method in GaN, emission peaks were 0.15 to 0.9 eV too low, or 4 to 26% of its gap.", "Where Nb has a partly filled d or f shell, its levels are less sure, since r²SCAN misplaces such a shell.", "O₂ is taken as no richer than at 1000 K and 1 bar, and all else is at 0 K. With the Fermi level less than 0.83 eV above the valence-band top its energy is below zero, so it would form until it had pushed the Fermi level back.", "HSE06 often makes so wide a gap too narrow, by a few tenths of an eV or, in the widest, by over 2 eV, so levels may lie further from one edge or both than is given, and one just inside the true gap may be missed. The edges' error also passes into the formation energies of charged states, and of those with a shallow or localised carrier.", "The chemical potentials rest on energies at 0 K in r²SCAN, by our DFT code, of the elements, the host and any competing phases, each relaxed within its symmetry and searched for lower magnetic states in small cells. Those phases were picked from lists of known and predicted crystals by earlier calculations and learned potentials' estimates, so one may have been missed. Unmeasured cells that seem to be only the host with a little of the guest weren't counted."], "on HSE06": ["Our DFT code then relaxed the perfect cell and three of the defect's structures in HSE06, on the same lattice. The perfect cell's atoms moved by up to 0.02 Å, which gained 0.09 eV, and the defect's structures were given the same moves beforehand. The valence-band top and the gap of 4.20 eV are HSE06's by our DFT code for the crystal's own cell, whose atoms were relaxed likewise, but on a k-mesh and with its symmetry kept. That widened the gap by 0.03 eV.", "At each structure's end our DFT code searched for a lower electronic state, with the net spin free. The atoms were held in that search, so it can miss a state that is lower only once they have moved. For the states that count it found none more than 0.03 eV lower.", "With r²SCAN, VASP also relaxed the states that are stable or nearly so in a larger supercell, of 96 atoms whose images lie 12.4 Å apart, and corrected them likewise. That changed their energies by −0.07 eV at +1, −0.11 eV at 0 and −0.08 eV at −1. HSE06 wasn't run in that cell, and its energies at those charges are given the same changes. Any other charge takes the change of the nearest one that was repeated.", "As the Fermi level rises through the gap, the defect's charge goes from +1 to −1. (+1/−1) lies 2.58 eV above the valence-band top and 1.61 eV below the conduction-band bottom. It takes more than one electron at once (negative U), and there the charge 0 lies 0.21 eV higher.", "Counting from the valence-band top, the study from r²SCAN's energies, in HSE06's gap of 4.17 eV on r²SCAN's structure, has (+1/−1) at 2.64 eV.", "At a charge of +1, it has 4 O at 1.76 to 1.98 Å, where Te had 4 O at 1.87 to 2.12 Å. At a charge of −1, it has 5 O at 1.79 to 2.03 Å, where Te had 4 O at 1.87 to 2.12 Å, and one O atom has moved 1.5 Å towards the defect's site.", "The defect's own relaxation in HSE06 gained 0.02 eV at +1, 0.03 eV at 0 and 0.03 eV at −1.", "The following capture's numbers are only for information, and aren't settled, since one of its two states isn't counted as stable. At a charge of −1 the defect can capture a hole from the valence-band top, which frees 2.38 eV. The atoms then move, by 4.8 amu^½ Å in mass-weighted distance, and give 0.87 eV to phonons, so the emission peaks at 1.50 eV. Of that relaxation, 0.17 eV is the correction for the cell's size, mostly for the ions' polarisation beyond it. The motion and its forces are only those within the cell. By the forces that set off that motion, the phonons' mean energy is 49 meV, and so the Huang–Rhys factor is 18. That makes the band 0.49 eV wide at half its height in the cold, and 0.57 eV at 300 K. The two states' parabolas cross 0.65 eV up, which is the classical barrier to capture without light. Any error in HSE06's gap passes into these energies. This capture is at the level (0/−1), 2.38 eV above the valence-band top and 1.82 eV below the conduction-band bottom. That isn't among the levels above, since the state at a charge of 0 misses being stable by 0.21 eV where it comes nearest. In that state, with one unpaired electron and 65% of the atoms' spin on one Te, it has 5 O at 1.77 to 2.03 Å, where Te had 4 O at 1.87 to 2.12 Å, and one O atom has moved 1.3 Å towards the defect's site.", "Where Nb has a partly filled d or f shell, its levels are less sure, since its starting structures and spins come from semilocal functionals, and a hybrid too can misplace such a shell.", "HSE06 often makes so wide a gap too narrow, by a few tenths of an eV or, in the widest, by over 2 eV, so levels may lie further from one edge or both than is given, and one just inside the true gap may be missed."], "on DD-RSH-CAM": ["Our DFT code then relaxed the perfect cell and three of the defect's structures in DD-RSH-CAM, on the same lattice. The perfect cell's atoms moved by up to 0.05 Å, which gained 0.74 eV, and the defect's structures were given the same moves beforehand. The valence-band top and the gap of 4.97 eV are DD-RSH-CAM's by our DFT code for the crystal's own cell, whose atoms were relaxed likewise, but on a k-mesh and with its symmetry kept. That widened the gap by 0.08 eV. DD-RSH-CAM's share of exact exchange falls from 100% at short range to 20% at long range, which is the inverse of the crystal's electronic permittivity, and is half way between at 0.4 Å.", "At each structure's end our DFT code searched for a lower electronic state, with the net spin free. The atoms were held in that search, so it can miss a state that is lower only once they have moved. For the states that count it found none more than 0.03 eV lower.", "With r²SCAN, VASP also relaxed the states that are stable or nearly so in a larger supercell, of 96 atoms whose images lie 12.4 Å apart, and corrected them likewise. That changed their energies by −0.07 eV at +1, −0.11 eV at 0 and −0.08 eV at −1. DD-RSH-CAM wasn't run in that cell, and its energies at those charges are given the same changes. Any other charge takes the change of the nearest one that was repeated.", "As the Fermi level rises through the gap, the defect's charge goes from +1 to −1. (+1/−1) lies 3.01 eV above the valence-band top and 1.96 eV below the conduction-band bottom. It takes more than one electron at once (negative U), and there the charge 0 lies 0.27 eV higher.", "Counting from the valence-band top, the study from r²SCAN's energies, in HSE06's gap of 4.2 eV, has (+1/−1) at 2.64 eV. That puts (+1/−1) 1.52 eV below HSE06's conduction-band bottom.", "At a charge of +1, it has 4 O at 1.75 to 1.96 Å, where Te had 4 O at 1.85 to 2.10 Å. At a charge of −1, it has 5 O at 1.77 to 2.02 Å, where Te had 4 O at 1.85 to 2.10 Å, and one O atom has moved 1.5 Å towards the defect's site.", "The defect's own relaxation in DD-RSH-CAM gained 0.04 eV at +1, 0.16 eV at 0 and 0.15 eV at −1.", "The following capture's numbers are only for information, and aren't settled, since one of its two states isn't counted as stable. At a charge of −1 the defect can capture a hole from the valence-band top, which frees 2.73 eV. The atoms then move, by 4.9 amu^½ Å in mass-weighted distance, and give 0.94 eV to phonons, so the emission peaks at 1.80 eV. Of that relaxation, 0.17 eV is the correction for the cell's size, mostly for the ions' polarisation beyond it. The motion and its forces are only those within the cell. By the forces that set off that motion, the phonons' mean energy is 50 meV, and so the Huang–Rhys factor is 19. That makes the band 0.51 eV wide at half its height in the cold, and 0.59 eV at 300 K. The two states' parabolas cross 0.86 eV up, which is the classical barrier to capture without light. Any error in DD-RSH-CAM's gap passes into these energies. This capture is at the level (0/−1), 2.73 eV above the valence-band top and 2.24 eV below the conduction-band bottom. That isn't among the levels above, since the state at a charge of 0 misses being stable by 0.27 eV where it comes nearest. In that state, with one unpaired electron and 66% of the atoms' spin on one Te, it has 5 O at 1.76 to 2.01 Å, where Te had 4 O at 1.85 to 2.10 Å, and one O atom has moved 1.4 Å towards the defect's site.", "Where Nb has a partly filled d or f shell, its levels are less sure, since its starting structures and spins come from semilocal functionals, and a hybrid too can misplace such a shell.", "In our tests on oxides of Zn, Cd or main-group metals, DD-RSH-CAM's gap was usually wider than the measured one, in nine of them by 0.7 eV on average. So this gap may be too wide, and levels may lie nearer one edge or both than is given."]}, "run_times": ["HSE06 single point, with a search for lower states, in our DFT code, 2 runs (48 atoms): 151 to 400 s each on 8 vCPUs (AMD EPYC, Intel Xeon).", "HSE06 relaxation, with a search for lower states, in our DFT code, 4 runs (48 atoms): 140 to 439 s each on 8 vCPUs (AMD EPYC, Intel Xeon).", "HSE06 band edges of the host in our DFT code (12 atoms): 13 s on 16 vCPUs (AMD EPYC).", "HSE06 relaxation of the host's own cell in our DFT code (12 atoms): 64 s on 8 vCPUs (Intel Xeon).", "HSE06 band edges of the host in our DFT code (12 atoms): 73 s on 8 vCPUs (Intel Xeon).", "DD-RSH-CAM single point, with a search for lower states, in our DFT code, 2 runs (48 atoms): 201 to 695 s each on 8 vCPUs (AMD EPYC, Intel Xeon).", "DD-RSH-CAM relaxation, with a search for lower states, in our DFT code, 4 runs (48 atoms): 189 to 862 s each on 8 vCPUs (AMD EPYC, Intel Xeon).", "DD-RSH-CAM band edges of the host in our DFT code (12 atoms): 32 s on 16 vCPUs (AMD EPYC).", "DD-RSH-CAM relaxation of the host's own cell in our DFT code (12 atoms): 380 s on 8 vCPUs (Intel Xeon).", "DD-RSH-CAM band edges of the host in our DFT code (12 atoms): 66 s on 8 vCPUs (AMD EPYC).", "HSE06 single point of a reference in our DFT code, 2 runs (1 to 3 atoms): 20 to 43 s each on 8 vCPUs (AMD EPYC).", "r²SCAN single point, with a search for lower states, in our DFT code, 3 runs (48 atoms): 40 to 75 s each on 8 vCPUs (Intel Xeon).", "r²SCAN single point of a reference in our DFT code, 2 runs (1 to 3 atoms): 5 to 10 s each on 8 vCPUs (AMD EPYC).", "G₀W₀ of the host in our DFT code (12 atoms): 9 s on 16 vCPUs (AMD EPYC).", "G₀W₀ of a doped supercell in our DFT code, 2 runs (48 atoms): 26 to 28 s each on 16 vCPUs (AMD EPYC)."]}